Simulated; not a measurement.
{"material": "amorphous Y₀.₈Ga₀.₂O₀.₉₁N₀.₃₉ on 4H-SiC", "family": "amorphous insulators on GaN and silicon carbide", "design": {"channel": "4H-SiC", "host": "Y", "guest": "Ga", "share": 0.2, "nitrogen": 0.3}, "what": "one periodic stack of amorphous Y₀.₈Ga₀.₂O₀.₉₁N₀.₃₉ and 4H-SiC(0001), with two interfaces", "formula": "Ga9Y36C120H24N21O48Si120", "method": "Quenched from the melt with the learned potential PET-MAD, and partly relaxed in r²SCAN with the channel's inner planes held. The barriers use this stack's line-up, HSE06 edges for the channel, and dielectric-dependent PBE0 edges for the vibrating glass. The channel is two mirrored halves, whose backs are capped with hydrogen and face each other across a gap.", "check_against_measurements": {"summary": "Barriers for holes were compared with 18 photoemission values from three groups, mostly of simple oxides on GaN. A change of insulator within one group's values was 0.63 eV off, against 1.03 eV for predicting no change, but among the metal oxides alone it was hardly better than predicting no change. Barriers for electrons failed the same check (1.6 eV off, no better than no change), and oxynitrides, the interface's own dipole and the other properties are unchecked.", "properties": {"barrier for holes": {"bar": "missed, with an error in a change of 0.63 eV, where 0.5 was allowed and predicting no change gives 1.03", "least_change_taken_as_resolved": "0.65 eV"}}, "failed": {"barrier for electrons": "an error in a change of 1.63 eV, against a bar of 0.50 and 1.60 for predicting no change"}}, "known_limit": "Against 12 measured cases on GaN and SiC, ten of this method's conduction edges were within about 0.8 eV, as often high as low. MgO's was about 3 eV too low, and that of an oxide of Al and Ti 1.5 eV too high. So a change in the barrier for electrons between insulators was no better than predicting none.", "caveats": ["By our own rule, a cell is partly crystallised if its cations' strongest Bragg peak is over half a perfect crystal's. Glassy ones have 0.15 to 0.4 of it, and some lie between.", "The hybrid's gaps of these glasses can miss those of real films by about 2 eV either way. Silica's is 9.9 eV against a measured 8.9 (Afanas'ev and Stesmans, 2000), and MgO's barriers on GaN are 2.3 eV for holes and 0.1 for electrons, against a measured 1.2 and 2.8 (Supardan and colleagues, 2019)."], "quench_ps": 13.8, "partly_crystallised": false, "strongest_bragg_peak_of_the_cations": 0.184, "barriers_ev": {"electrons": -0.255, "holes": 0.921}, "r2scan_gap_at_one_k_point_ev": 1.836, "largest_force_left_ev_angstrom": 0.108, "structure_from_learned_potential": {"lattice_angstrom": [[9.228, 5.328, 0.0], [-9.228, 5.328, 0.0], [0.0, 0.0, 47.47]], "sites_fractional": [["Si", 0.9982, 0.5, 0.5784], ["Si", 0.1679, 0.8342, 0.577], ["Si", 0.9992, 0.0003, 0.5774], ["Si", 0.1716, 0.3327, 0.5791], ["Si", 0.3318, 0.6687, 0.5799], ["Si", 0.3349, 0.1639, 0.5796], ["Si", 0.5001, 0.5001, 0.5762], ["Si", 0.6639, 0.8347, 0.5757], ["Si", 0.4989, 0.9982, 0.5765], ["Si", 0.6684, 0.3354, 0.5754], ["Si", 0.8323, 0.6653, 0.5766], ["Si", 0.8365, 0.1668, 0.5766], ["C", 0.1659, 0.6655, 0.565], ["C", 0.3341, 0.0007, 0.5641], ["C", 0.1688, 0.1663, 0.5649], ["C", 0.3332, 0.5021, 0.5653], ["C", 0.4964, 0.8316, 0.5638], ["C", 0.4986, 0.3323, 0.5642], ["C", 0.666, 0.6672, 0.5636], ["C", 0.833, 0.9996, 0.5635], ["C", 0.6675, 0.166, 0.564], ["C", 0.8351, 0.501, 0.5632], ["C", 0.9999, 0.8333, 0.5643], ["C", 0.0044, 0.3352, 0.5653], ["Si", 0.1666, 0.6662, 0.5248], ["Si", 0.3333, 0.0005, 0.5244], ["Si", 0.1674, 0.1668, 0.5249], ["Si", 0.3328, 0.5005, 0.5248], ["Si", 0.4986, 0.8325, 0.5241], ["Si", 0.499, 0.3327, 0.5243], ["Si", 0.6665, 0.6666, 0.5239], ["Si", 0.8334, 0.0, 0.524], ["Si", 0.6667, 0.1663, 0.5241], ["Si", 0.8342, 0.5005, 0.5239], ["Si", 0.0001, 0.8334, 0.5244], ["Si", 0.0013, 0.334, 0.5248], ["C", 0.1667, 0.5, 0.5111], ["C", 0.3333, 0.8333, 0.5111], ["C", 0.1667, 1.0, 0.5111], ["C", 0.3333, 0.3333, 0.5111], ["C", 0.5, 0.6667, 0.5111], ["C", 0.5, 0.1667, 0.5111], ["C", 0.6667, 0.5, 0.5111], ["C", 0.8333, 0.8333, 0.5111], ["C", 0.6667, 1.0, 0.5111], ["C", 0.8333, 0.3333, 0.5111], ["C", 0.0, 0.6667, 0.5111], ["C", 0.0, 0.1667, 0.5111], ["Si", 0.1667, 0.5, 0.4712], ["Si", 0.3333, 0.8333, 0.4712], ["Si", 0.1667, 1.0, 0.4712], ["Si", 0.3333, 0.3333, 0.4712], ["Si", 0.5, 0.6667, 0.4712], ["Si", 0.5, 0.1667, 0.4712], ["Si", 0.6667, 0.5, 0.4712], ["Si", 0.8333, 0.8333, 0.4712], ["Si", 0.6667, 1.0, 0.4712], ["Si", 0.8333, 0.3333, 0.4712], ["Si", 0.0, 0.6667, 0.4712], ["Si", 0.0, 0.1667, 0.4712], ["C", 0.1667, 0.6667, 0.4579], ["C", 0.3333, 0.0, 0.4579], ["C", 0.1667, 0.1667, 0.4579], ["C", 0.3333, 0.5, 0.4579], ["C", 0.5, 0.8333, 0.4579], ["C", 0.5, 0.3333, 0.4579], ["C", 0.6667, 0.6667, 0.4579], ["C", 0.8333, 0.0, 0.4579], ["C", 0.6667, 0.1667, 0.4579], ["C", 0.8333, 0.5, 0.4579], ["C", 0.0, 0.8333, 0.4579], ["C", 0.0, 0.3333, 0.4579], ["Si", 0.1667, 0.6667, 0.4182], ["Si", 0.3333, 0.0, 0.4182], ["Si", 0.1667, 0.1667, 0.4182], ["Si", 0.3333, 0.5, 0.4182], ["Si", 0.5, 0.8333, 0.4182], ["Si", 0.5, 0.3333, 0.4182], ["Si", 0.6667, 0.6667, 0.4182], ["Si", 0.8333, 0.0, 0.4182], ["Si", 0.6667, 0.1667, 0.4182], ["Si", 0.8333, 0.5, 0.4182], ["Si", 0.0, 0.8333, 0.4182], ["Si", 0.0, 0.3333, 0.4182], ["C", 1.0, 0.5, 0.405], ["C", 0.1667, 0.8333, 0.405], ["C", 0.0, 0.0, 0.405], ["C", 0.1667, 0.3333, 0.405], ["C", 0.3333, 0.6667, 0.405], ["C", 0.3333, 0.1667, 0.405], ["C", 0.5, 0.5, 0.405], ["C", 0.6667, 0.8333, 0.405], ["C", 0.5, 1.0, 0.405], ["C", 0.6667, 0.3333, 0.405], ["C", 0.8333, 0.6667, 0.405], ["C", 0.8333, 0.1667, 0.405], ["Si", 1.0, 0.5, 0.3651], ["Si", 0.1667, 0.8333, 0.3651], ["Si", 0.0, 0.0, 0.3651], ["Si", 0.1667, 0.3333, 0.3651], ["Si", 0.3333, 0.6667, 0.3651], ["Si", 0.3333, 0.1667, 0.3651], ["Si", 0.5, 0.5, 0.3651], ["Si", 0.6667, 0.8333, 0.3651], ["Si", 0.5, 1.0, 0.3651], ["Si", 0.6667, 0.3333, 0.3651], ["Si", 0.8333, 0.6667, 0.3651], ["Si", 0.8333, 0.1667, 0.3651], ["C", 0.1667, 0.6667, 0.3518], ["C", 0.3333, 0.0, 0.3518], ["C", 0.1667, 0.1667, 0.3518], ["C", 0.3333, 0.5, 0.3518], ["C", 0.5, 0.8333, 0.3518], ["C", 0.5, 0.3333, 0.3518], ["C", 0.6667, 0.6667, 0.3518], ["C", 0.8333, 0.0, 0.3518], ["C", 0.6667, 0.1667, 0.3518], ["C", 0.8333, 0.5, 0.3518], ["C", 0.0, 0.8333, 0.3518], ["C", 0.0, 0.3333, 0.3518], ["H", 0.1667, 0.6667, 0.3293], ["H", 0.3333, 0.0, 0.3293], ["H", 0.1667, 0.1667, 0.3293], ["H", 0.3333, 0.5, 0.3293], ["H", 0.5, 0.8333, 0.3293], ["H", 0.5, 0.3333, 0.3293], ["H", 0.6667, 0.6667, 0.3293], ["H", 0.8333, 0.0, 0.3293], ["H", 0.6667, 0.1667, 0.3293], ["H", 0.8333, 0.5, 0.3293], ["H", 0.0, 0.8333, 0.3293], ["H", 0.0, 0.3333, 0.3293], ["Si", 0.0033, 0.5069, 0.9975], ["Si", 0.1624, 0.8378, 0.9997], ["Si", 0.9942, 0.0051, 0.0], ["Si", 0.1726, 0.3365, 0.9991], ["Si", 0.334, 0.67, 0.0002], ["Si", 0.3283, 0.164, 0.999], ["Si", 0.5002, 0.5036, 0.9999], ["Si", 0.6681, 0.8341, 0.9992], ["Si", 0.4981, 0.0032, 0.0001], ["Si", 0.6629, 0.3351, 0.9981], ["Si", 0.8304, 0.6684, 0.0033], ["Si", 0.8314, 0.1696, 0.9971], ["C", 0.1669, 0.672, 0.0126], ["C", 0.3302, 0.0008, 0.0135], ["C", 0.1654, 0.1672, 0.0132], ["C", 0.3349, 0.5039, 0.0135], ["C", 0.5008, 0.8364, 0.013], ["C", 0.4967, 0.3333, 0.0121], ["C", 0.6648, 0.6667, 0.0143], ["C", 0.8302, 0.0036, 0.0134], ["C", 0.6658, 0.1709, 0.0123], ["C", 0.832, 0.5002, 0.0122], ["C", 0.9968, 0.8368, 0.0131], ["C", 0.0022, 0.3372, 0.0114], ["Si", 0.1668, 0.6674, 0.0526], ["Si", 0.3328, 0.0001, 0.053], ["Si", 0.1664, 0.1669, 0.0528], ["Si", 0.3334, 0.5006, 0.053], ["Si", 0.5004, 0.8342, 0.0527], ["Si", 0.4993, 0.3328, 0.0524], ["Si", 0.6662, 0.6667, 0.0536], ["Si", 0.8328, 0.0014, 0.0527], ["Si", 0.6669, 0.1676, 0.0523], ["Si", 0.8329, 0.4993, 0.0528], ["Si", 0.9995, 0.834, 0.0533], ["Si", 0.0004, 0.3338, 0.0518], ["C", 0.1667, 0.5, 0.0662], ["C", 0.3333, 0.8333, 0.0662], ["C", 0.1667, 1.0, 0.0662], ["C", 0.3333, 0.3333, 0.0662], ["C", 0.5, 0.6667, 0.0662], ["C", 0.5, 0.1667, 0.0662], ["C", 0.6667, 0.5, 0.0662], ["C", 0.8333, 0.8333, 0.0662], ["C", 0.6667, 1.0, 0.0662], ["C", 0.8333, 0.3333, 0.0662], ["C", 0.0, 0.6667, 0.0662], ["C", 0.0, 0.1667, 0.0662], ["Si", 0.1667, 0.5, 0.1061], ["Si", 0.3333, 0.8333, 0.1061], ["Si", 0.1667, 1.0, 0.1061], ["Si", 0.3333, 0.3333, 0.1061], ["Si", 0.5, 0.6667, 0.1061], ["Si", 0.5, 0.1667, 0.1061], ["Si", 0.6667, 0.5, 0.1061], ["Si", 0.8333, 0.8333, 0.1061], ["Si", 0.6667, 1.0, 0.1061], ["Si", 0.8333, 0.3333, 0.1061], ["Si", 0.0, 0.6667, 0.1061], ["Si", 0.0, 0.1667, 0.1061], ["C", 0.1667, 0.6667, 0.1194], ["C", 0.3333, 0.0, 0.1194], ["C", 0.1667, 0.1667, 0.1194], ["C", 0.3333, 0.5, 0.1194], ["C", 0.5, 0.8333, 0.1194], ["C", 0.5, 0.3333, 0.1194], ["C", 0.6667, 0.6667, 0.1194], ["C", 0.8333, 0.0, 0.1194], ["C", 0.6667, 0.1667, 0.1194], ["C", 0.8333, 0.5, 0.1194], ["C", 0.0, 0.8333, 0.1194], ["C", 0.0, 0.3333, 0.1194], ["Si", 0.1667, 0.6667, 0.1591], ["Si", 0.3333, 0.0, 0.1591], ["Si", 0.1667, 0.1667, 0.1591], ["Si", 0.3333, 0.5, 0.1591], ["Si", 0.5, 0.8333, 0.1591], ["Si", 0.5, 0.3333, 0.1591], ["Si", 0.6667, 0.6667, 0.1591], ["Si", 0.8333, 0.0, 0.1591], ["Si", 0.6667, 0.1667, 0.1591], ["Si", 0.8333, 0.5, 0.1591], ["Si", 0.0, 0.8333, 0.1591], ["Si", 0.0, 0.3333, 0.1591], ["C", 1.0, 0.5, 0.1723], ["C", 0.1667, 0.8333, 0.1723], ["C", 0.0, 0.0, 0.1723], ["C", 0.1667, 0.3333, 0.1723], ["C", 0.3333, 0.6667, 0.1723], ["C", 0.3333, 0.1667, 0.1723], ["C", 0.5, 0.5, 0.1723], ["C", 0.6667, 0.8333, 0.1723], ["C", 0.5, 1.0, 0.1723], ["C", 0.6667, 0.3333, 0.1723], ["C", 0.8333, 0.6667, 0.1723], ["C", 0.8333, 0.1667, 0.1723], ["Si", 1.0, 0.5, 0.2122], ["Si", 0.1667, 0.8333, 0.2122], ["Si", 0.0, 0.0, 0.2122], ["Si", 0.1667, 0.3333, 0.2122], ["Si", 0.3333, 0.6667, 0.2122], ["Si", 0.3333, 0.1667, 0.2122], ["Si", 0.5, 0.5, 0.2122], ["Si", 0.6667, 0.8333, 0.2122], ["Si", 0.5, 1.0, 0.2122], ["Si", 0.6667, 0.3333, 0.2122], ["Si", 0.8333, 0.6667, 0.2122], ["Si", 0.8333, 0.1667, 0.2122], ["C", 0.1667, 0.6667, 0.2254], ["C", 0.3333, 0.0, 0.2254], ["C", 0.1667, 0.1667, 0.2254], ["C", 0.3333, 0.5, 0.2254], ["C", 0.5, 0.8333, 0.2254], ["C", 0.5, 0.3333, 0.2254], ["C", 0.6667, 0.6667, 0.2254], ["C", 0.8333, 0.0, 0.2254], ["C", 0.6667, 0.1667, 0.2254], ["C", 0.8333, 0.5, 0.2254], ["C", 0.0, 0.8333, 0.2254], ["C", 0.0, 0.3333, 0.2254], ["H", 0.1667, 0.6667, 0.248], ["H", 0.3333, 0.0, 0.248], ["H", 0.1667, 0.1667, 0.248], ["H", 0.3333, 0.5, 0.248], ["H", 0.5, 0.8333, 0.248], ["H", 0.5, 0.3333, 0.248], ["H", 0.6667, 0.6667, 0.248], ["H", 0.8333, 0.0, 0.248], ["H", 0.6667, 0.1667, 0.248], ["H", 0.8333, 0.5, 0.248], ["H", 0.0, 0.8333, 0.248], ["H", 0.0, 0.3333, 0.248], ["O", 0.3374, 0.6742, 0.9654], ["N", 0.2227, 0.237, 0.903], ["Y", 0.0101, 0.1898, 0.8253], ["Ga", 0.6677, 0.6759, 0.6268], ["O", 0.8297, 0.1728, 0.8476], ["N", 0.2793, 0.4099, 0.7241], ["Y", 0.1436, 0.6123, 0.6511], ["Y", 0.8121, 0.9212, 0.6968], ["Y", 0.0269, 0.3519, 0.9406], ["Ga", 0.3606, 0.3336, 0.6327], ["Ga", 0.1064, 0.6988, 0.8937], ["O", 0.0621, 0.0172, 0.8406], ["Y", 0.7575, 0.6886, 0.7528], ["O", 0.5395, 0.5866, 0.7839], ["O", 0.096, 0.6849, 0.7128], ["N", 0.2313, 0.6225, 0.8956], ["N", 0.6718, 0.8138, 0.9645], ["N", 0.1726, 0.9097, 0.7563], ["O", 0.1559, 0.8533, 0.9651], ["Y", 0.8429, 0.5199, 0.9367], ["O", 0.2432, 0.5841, 0.7736], ["Y", 0.6336, 0.1483, 0.8271], ["O", 0.1213, 0.4113, 0.8423], ["O", 0.5583, 0.2584, 0.7905], ["Ga", 0.5679, 0.5643, 0.6832], ["Ga", 0.9114, 0.2555, 0.6973], ["Y", 0.3903, 0.0931, 0.7593], ["O", 0.8638, 0.5608, 0.7591], ["O", 0.642, 0.8126, 0.7357], ["N", 0.662, 0.7347, 0.6635], ["O", 0.7176, 0.3674, 0.6646], ["N", 0.3445, 0.1645, 0.6165], ["O", 0.3183, 0.1541, 0.9643], ["Y", 0.5959, 0.1656, 0.7013], ["Y", 0.8607, 0.5473, 0.7026], ["Y", 0.995, 0.1661, 0.6439], ["O", 0.5175, 0.2621, 0.9036], ["O", 0.629, 0.9579, 0.8032], ["N", 0.9075, 0.6158, 0.8874], ["Y", 0.504, 0.822, 0.6474], ["Y", 0.6447, 0.4841, 0.8723], ["Ga", 0.2521, 0.4534, 0.686], ["N", 0.2196, 0.9046, 0.8994], ["O", 0.6503, 0.8264, 0.6103], ["O", 0.8413, 0.8686, 0.786], ["O", 0.5954, 0.0928, 0.7467], ["Y", 0.4271, 0.6149, 0.7463], ["N", 0.065, 0.3758, 0.6715], ["Y", 0.7711, 0.3289, 0.764], ["Y", 0.2207, 0.6193, 0.8186], ["O", 0.5032, 0.5034, 0.6117], ["O", 0.7184, 0.3655, 0.8465], ["Y", 0.1046, 0.2724, 0.7551], ["O", 0.9922, 0.0015, 0.6116], ["N", 0.8454, 0.3374, 0.9125], ["O", 0.2073, 0.882, 0.6633], ["O", 0.1874, 0.3283, 0.6141], ["Y", 0.4078, 0.3353, 0.9346], ["Y", 0.1411, 0.9141, 0.7072], ["O", 0.5003, 0.5322, 0.9029], ["Y", 0.9367, 0.8357, 0.8708], ["N", 0.0077, 0.5228, 0.962], ["N", 0.3807, 0.1479, 0.7153], ["N", 0.8238, 0.3343, 0.7197], ["Y", 0.7398, 0.008, 0.7628], ["Y", 0.4315, 0.3599, 0.8039], ["Y", 0.5019, 0.68, 0.9365], ["O", 0.3295, 0.678, 0.6147], ["O", 0.486, 0.0072, 0.9658], ["O", 0.4911, 0.0243, 0.6624], ["O", 0.0152, 0.0029, 0.6722], ["Y", 0.7987, 0.981, 0.9365], ["Y", 0.6301, 0.7644, 0.8177], ["Y", 0.0091, 0.847, 0.6406], ["O", 0.4968, 0.9933, 0.6114], ["O", 0.9274, 0.1149, 0.728], ["O", 0.8939, 0.7812, 0.7153], ["Y", 0.295, 0.4478, 0.8775], ["N", 0.5506, 0.9103, 0.915], ["N", 0.8211, 0.6588, 0.6129], ["O", 0.4192, 0.3625, 0.8495], ["O", 0.6582, 0.3425, 0.963], ["O", 0.4426, 0.0345, 0.8514], ["N", 0.3901, 0.3977, 0.6703], ["O", 0.4239, 0.7011, 0.8411], ["O", 0.9487, 0.6298, 0.6599], ["Y", 0.6826, 0.1781, 0.6377], ["O", 0.68, 0.3426, 0.6096], ["O", 0.5042, 0.5113, 0.9655], ["N", 0.8266, 0.1708, 0.9613], ["O", 0.1956, 0.3403, 0.9652], ["O", 0.1127, 0.7381, 0.8082], ["Ga", 0.3408, 0.0055, 0.6362], ["O", 0.9875, 0.0075, 0.9658], ["Y", 0.4217, 0.8492, 0.876], ["Y", 0.1271, 0.0094, 0.9335], ["Ga", 0.4015, 0.33, 0.7113], ["Y", 0.3171, 0.8343, 0.9404], ["O", 0.8426, 0.1654, 0.611], ["Y", 0.9064, 0.3897, 0.8691], ["Y", 0.6353, 0.1646, 0.9315], ["O", 0.3425, 0.6556, 0.6749], ["O", 0.7258, 0.7011, 0.851], ["O", 0.1766, 0.8436, 0.6115], ["O", 0.9862, 0.5009, 0.6133], ["O", 0.9089, 0.2377, 0.7831], ["N", 0.5957, 0.5081, 0.7188], ["Ga", 0.8178, 0.4983, 0.633], ["Y", 0.1039, 0.6805, 0.7585], ["N", 0.2097, 0.202, 0.788], ["Y", 0.074, 0.9304, 0.7972], ["Y", 0.3277, 0.1354, 0.8743], ["N", 0.7809, 0.0964, 0.6725], ["O", 0.9246, 0.9197, 0.9093]]}, "structure_after_r2scan": {"lattice_angstrom": [[9.228, 5.328, 0.0], [-9.228, 5.328, 0.0], [0.0, 0.0, 47.47]], "sites_fractional": [["Si", 0.999, 0.4988, 0.5783], ["Si", 0.1686, 0.8332, 0.5769], ["Si", 0.9995, 0.9993, 0.5774], ["Si", 0.172, 0.3316, 0.5791], ["Si", 0.3323, 0.6678, 0.5798], ["Si", 0.3348, 0.1623, 0.5796], ["Si", 0.5005, 0.4994, 0.5763], ["Si", 0.6647, 0.8338, 0.5758], ["Si", 0.4996, 0.9972, 0.5765], ["Si", 0.6687, 0.3346, 0.5759], ["Si", 0.833, 0.6644, 0.5768], ["Si", 0.8371, 0.166, 0.5768], ["C", 0.1663, 0.6647, 0.565], ["C", 0.3347, 0.9995, 0.5641], ["C", 0.169, 0.1654, 0.5649], ["C", 0.3337, 0.5013, 0.5654], ["C", 0.4974, 0.831, 0.5639], ["C", 0.499, 0.3316, 0.5644], ["C", 0.6667, 0.6666, 0.5637], ["C", 0.8333, 0.9989, 0.5636], ["C", 0.6681, 0.1657, 0.5642], ["C", 0.8353, 0.4999, 0.5634], ["C", 0.0005, 0.8326, 0.5643], ["C", 0.0047, 0.3342, 0.5654], ["Si", 0.1666, 0.666, 0.5248], ["Si", 0.3334, 0.0004, 0.5244], ["Si", 0.1674, 0.1665, 0.5249], ["Si", 0.3328, 0.5003, 0.5249], ["Si", 0.4987, 0.8323, 0.5242], ["Si", 0.4991, 0.3325, 0.5244], ["Si", 0.6666, 0.6665, 0.524], ["Si", 0.8334, 0.9999, 0.5241], ["Si", 0.6668, 0.1662, 0.5243], ["Si", 0.8342, 0.5003, 0.524], ["Si", 0.0001, 0.8331, 0.5244], ["Si", 0.0014, 0.3337, 0.5249], ["C", 0.1667, 0.5, 0.5111], ["C", 0.3333, 0.8333, 0.5111], ["C", 0.1667, 1.0, 0.5111], ["C", 0.3333, 0.3333, 0.5111], ["C", 0.5, 0.6667, 0.5111], ["C", 0.5, 0.1667, 0.5111], ["C", 0.6667, 0.5, 0.5111], ["C", 0.8333, 0.8333, 0.5111], ["C", 0.6667, 1.0, 0.5111], ["C", 0.8333, 0.3333, 0.5111], ["C", 0.0, 0.6667, 0.5111], ["C", 0.0, 0.1667, 0.5111], ["Si", 0.1667, 0.5, 0.4712], ["Si", 0.3333, 0.8333, 0.4712], ["Si", 0.1667, 1.0, 0.4712], ["Si", 0.3333, 0.3333, 0.4712], ["Si", 0.5, 0.6667, 0.4712], ["Si", 0.5, 0.1667, 0.4712], ["Si", 0.6667, 0.5, 0.4712], ["Si", 0.8333, 0.8333, 0.4712], ["Si", 0.6667, 1.0, 0.4712], ["Si", 0.8333, 0.3333, 0.4712], ["Si", 0.0, 0.6667, 0.4712], ["Si", 0.0, 0.1667, 0.4712], ["C", 0.1667, 0.6667, 0.4579], ["C", 0.3333, 0.0, 0.4579], ["C", 0.1667, 0.1667, 0.4579], ["C", 0.3333, 0.5, 0.4579], ["C", 0.5, 0.8333, 0.4579], ["C", 0.5, 0.3333, 0.4579], ["C", 0.6667, 0.6667, 0.4579], ["C", 0.8333, 0.0, 0.4579], ["C", 0.6667, 0.1667, 0.4579], ["C", 0.8333, 0.5, 0.4579], ["C", 0.0, 0.8333, 0.4579], ["C", 0.0, 0.3333, 0.4579], ["Si", 0.1667, 0.6667, 0.4182], ["Si", 0.3333, 0.0, 0.4182], ["Si", 0.1667, 0.1667, 0.4182], ["Si", 0.3333, 0.5, 0.4182], ["Si", 0.5, 0.8333, 0.4182], ["Si", 0.5, 0.3333, 0.4182], ["Si", 0.6667, 0.6667, 0.4182], ["Si", 0.8333, 0.0, 0.4182], ["Si", 0.6667, 0.1667, 0.4182], ["Si", 0.8333, 0.5, 0.4182], ["Si", 0.0, 0.8333, 0.4182], ["Si", 0.0, 0.3333, 0.4182], ["C", 1.0, 0.5, 0.405], ["C", 0.1667, 0.8333, 0.405], ["C", 0.0, 0.0, 0.405], ["C", 0.1667, 0.3333, 0.405], ["C", 0.3333, 0.6667, 0.405], ["C", 0.3333, 0.1667, 0.405], ["C", 0.5, 0.5, 0.405], ["C", 0.6667, 0.8333, 0.405], ["C", 0.5, 1.0, 0.405], ["C", 0.6667, 0.3333, 0.405], ["C", 0.8333, 0.6667, 0.405], ["C", 0.8333, 0.1667, 0.405], ["Si", 1.0, 0.5, 0.3651], ["Si", 0.1667, 0.8333, 0.3651], ["Si", 0.0, 0.0, 0.3651], ["Si", 0.1667, 0.3333, 0.3651], ["Si", 0.3333, 0.6667, 0.3651], ["Si", 0.3333, 0.1667, 0.3651], ["Si", 0.5, 0.5, 0.3651], ["Si", 0.6667, 0.8333, 0.3651], ["Si", 0.5, 1.0, 0.3651], ["Si", 0.6667, 0.3333, 0.3651], ["Si", 0.8333, 0.6667, 0.3651], ["Si", 0.8333, 0.1667, 0.3651], ["C", 0.1667, 0.6667, 0.3518], ["C", 0.3333, 0.0, 0.3518], ["C", 0.1667, 0.1667, 0.3518], ["C", 0.3333, 0.5, 0.3518], ["C", 0.5, 0.8333, 0.3518], ["C", 0.5, 0.3333, 0.3518], ["C", 0.6667, 0.6667, 0.3518], ["C", 0.8333, 0.0, 0.3518], ["C", 0.6667, 0.1667, 0.3518], ["C", 0.8333, 0.5, 0.3518], ["C", 0.0, 0.8333, 0.3518], ["C", 0.0, 0.3333, 0.3518], ["H", 0.1667, 0.6667, 0.3293], ["H", 0.3333, 0.0, 0.3293], ["H", 0.1667, 0.1667, 0.3293], ["H", 0.3333, 0.5, 0.3293], ["H", 0.5, 0.8333, 0.3293], ["H", 0.5, 0.3333, 0.3293], ["H", 0.6667, 0.6667, 0.3293], ["H", 0.8333, 0.0, 0.3293], ["H", 0.6667, 0.1667, 0.3293], ["H", 0.8333, 0.5, 0.3293], ["H", 0.0, 0.8333, 0.3293], ["H", 0.0, 0.3333, 0.3293], ["Si", 0.0038, 0.5049, 0.9972], ["Si", 0.1645, 0.8358, 0.9998], ["Si", 0.9957, 0.004, 0.0002], ["Si", 0.1725, 0.3343, 0.9994], ["Si", 0.3347, 0.6674, 0.0004], ["Si", 0.3283, 0.1619, 0.9995], ["Si", 0.4985, 0.4994, 0.0003], ["Si", 0.6686, 0.8316, 0.9992], ["Si", 0.4978, 0.0009, 1.0], ["Si", 0.661, 0.3315, 0.9978], ["Si", 0.8305, 0.6677, 0.0076], ["Si", 0.8315, 0.1661, 0.997], ["C", 0.1669, 0.6696, 0.0125], ["C", 0.3309, 0.9991, 0.0136], ["C", 0.1655, 0.1655, 0.0134], ["C", 0.3348, 0.5019, 0.0137], ["C", 0.5013, 0.8348, 0.0128], ["C", 0.4969, 0.3311, 0.0124], ["C", 0.6635, 0.6642, 0.0146], ["C", 0.8308, 0.0011, 0.0133], ["C", 0.666, 0.169, 0.0119], ["C", 0.8315, 0.4988, 0.0116], ["C", 0.9982, 0.8355, 0.0132], ["C", 0.0013, 0.3351, 0.0113], ["Si", 0.1672, 0.6669, 0.0525], ["Si", 0.3331, 0.9996, 0.0529], ["Si", 0.1662, 0.1668, 0.0528], ["Si", 0.3332, 0.5, 0.053], ["Si", 0.5007, 0.8342, 0.0526], ["Si", 0.4989, 0.332, 0.0525], ["Si", 0.6655, 0.6662, 0.0542], ["Si", 0.8327, 0.0011, 0.0526], ["Si", 0.6665, 0.1669, 0.0521], ["Si", 0.8327, 0.4988, 0.0532], ["Si", 0.0001, 0.8343, 0.0538], ["Si", 0.0006, 0.3335, 0.0517], ["C", 0.1667, 0.5, 0.0662], ["C", 0.3333, 0.8333, 0.0662], ["C", 0.1667, 1.0, 0.0662], ["C", 0.3333, 0.3333, 0.0662], ["C", 0.5, 0.6667, 0.0662], ["C", 0.5, 0.1667, 0.0662], ["C", 0.6667, 0.5, 0.0662], ["C", 0.8333, 0.8333, 0.0662], ["C", 0.6667, 1.0, 0.0662], ["C", 0.8333, 0.3333, 0.0662], ["C", 0.0, 0.6667, 0.0662], ["C", 0.0, 0.1667, 0.0662], ["Si", 0.1667, 0.5, 0.1061], ["Si", 0.3333, 0.8333, 0.1061], ["Si", 0.1667, 1.0, 0.1061], ["Si", 0.3333, 0.3333, 0.1061], ["Si", 0.5, 0.6667, 0.1061], ["Si", 0.5, 0.1667, 0.1061], ["Si", 0.6667, 0.5, 0.1061], ["Si", 0.8333, 0.8333, 0.1061], ["Si", 0.6667, 1.0, 0.1061], ["Si", 0.8333, 0.3333, 0.1061], ["Si", 0.0, 0.6667, 0.1061], ["Si", 0.0, 0.1667, 0.1061], ["C", 0.1667, 0.6667, 0.1194], ["C", 0.3333, 0.0, 0.1194], ["C", 0.1667, 0.1667, 0.1194], ["C", 0.3333, 0.5, 0.1194], ["C", 0.5, 0.8333, 0.1194], ["C", 0.5, 0.3333, 0.1194], ["C", 0.6667, 0.6667, 0.1194], ["C", 0.8333, 0.0, 0.1194], ["C", 0.6667, 0.1667, 0.1194], ["C", 0.8333, 0.5, 0.1194], ["C", 0.0, 0.8333, 0.1194], ["C", 0.0, 0.3333, 0.1194], ["Si", 0.1667, 0.6667, 0.1591], ["Si", 0.3333, 0.0, 0.1591], ["Si", 0.1667, 0.1667, 0.1591], ["Si", 0.3333, 0.5, 0.1591], ["Si", 0.5, 0.8333, 0.1591], ["Si", 0.5, 0.3333, 0.1591], ["Si", 0.6667, 0.6667, 0.1591], ["Si", 0.8333, 0.0, 0.1591], ["Si", 0.6667, 0.1667, 0.1591], ["Si", 0.8333, 0.5, 0.1591], ["Si", 0.0, 0.8333, 0.1591], ["Si", 0.0, 0.3333, 0.1591], ["C", 1.0, 0.5, 0.1723], ["C", 0.1667, 0.8333, 0.1723], ["C", 0.0, 0.0, 0.1723], ["C", 0.1667, 0.3333, 0.1723], ["C", 0.3333, 0.6667, 0.1723], ["C", 0.3333, 0.1667, 0.1723], ["C", 0.5, 0.5, 0.1723], ["C", 0.6667, 0.8333, 0.1723], ["C", 0.5, 1.0, 0.1723], ["C", 0.6667, 0.3333, 0.1723], ["C", 0.8333, 0.6667, 0.1723], ["C", 0.8333, 0.1667, 0.1723], ["Si", 1.0, 0.5, 0.2122], ["Si", 0.1667, 0.8333, 0.2122], ["Si", 0.0, 0.0, 0.2122], ["Si", 0.1667, 0.3333, 0.2122], ["Si", 0.3333, 0.6667, 0.2122], ["Si", 0.3333, 0.1667, 0.2122], ["Si", 0.5, 0.5, 0.2122], ["Si", 0.6667, 0.8333, 0.2122], ["Si", 0.5, 1.0, 0.2122], ["Si", 0.6667, 0.3333, 0.2122], ["Si", 0.8333, 0.6667, 0.2122], ["Si", 0.8333, 0.1667, 0.2122], ["C", 0.1667, 0.6667, 0.2254], ["C", 0.3333, 0.0, 0.2254], ["C", 0.1667, 0.1667, 0.2254], ["C", 0.3333, 0.5, 0.2254], ["C", 0.5, 0.8333, 0.2254], ["C", 0.5, 0.3333, 0.2254], ["C", 0.6667, 0.6667, 0.2254], ["C", 0.8333, 0.0, 0.2254], ["C", 0.6667, 0.1667, 0.2254], ["C", 0.8333, 0.5, 0.2254], ["C", 0.0, 0.8333, 0.2254], ["C", 0.0, 0.3333, 0.2254], ["H", 0.1667, 0.6667, 0.248], ["H", 0.3333, 0.0, 0.248], ["H", 0.1667, 0.1667, 0.248], ["H", 0.3333, 0.5, 0.248], ["H", 0.5, 0.8333, 0.248], ["H", 0.5, 0.3333, 0.248], ["H", 0.6667, 0.6667, 0.248], ["H", 0.8333, 0.0, 0.248], ["H", 0.6667, 0.1667, 0.248], ["H", 0.8333, 0.5, 0.248], ["H", 0.0, 0.8333, 0.248], ["H", 0.0, 0.3333, 0.248], ["O", 0.339, 0.6693, 0.9656], ["N", 0.2369, 0.2288, 0.9038], ["Y", 0.0148, 0.1754, 0.8251], ["Ga", 0.6696, 0.6741, 0.6267], ["O", 0.8345, 0.1605, 0.8475], ["N", 0.2836, 0.3998, 0.7238], ["Y", 0.1477, 0.6087, 0.6508], ["Y", 0.8165, 0.9163, 0.6966], ["Y", 0.0307, 0.3479, 0.9407], ["Ga", 0.363, 0.3315, 0.6322], ["Ga", 0.1124, 0.6867, 0.8935], ["O", 0.0638, 0.0019, 0.84], ["Y", 0.7644, 0.6804, 0.7523], ["O", 0.5439, 0.574, 0.784], ["O", 0.0998, 0.6758, 0.7126], ["N", 0.2381, 0.6109, 0.8969], ["N", 0.6755, 0.8045, 0.9647], ["N", 0.1802, 0.8966, 0.7565], ["O", 0.158, 0.8489, 0.9653], ["Y", 0.84, 0.5028, 0.9343], ["O", 0.2428, 0.5607, 0.7729], ["Y", 0.6392, 0.1352, 0.8269], ["O", 0.1281, 0.3967, 0.8426], ["O", 0.5597, 0.2448, 0.7908], ["Ga", 0.5723, 0.5598, 0.6828], ["Ga", 0.9172, 0.2506, 0.6975], ["Y", 0.3964, 0.0834, 0.7591], ["O", 0.8695, 0.5531, 0.7602], ["O", 0.6476, 0.8042, 0.7361], ["N", 0.6664, 0.732, 0.6636], ["O", 0.7248, 0.3662, 0.6648], ["N", 0.3442, 0.161, 0.6165], ["O", 0.3195, 0.1514, 0.9649], ["Y", 0.6034, 0.1552, 0.7014], ["Y", 0.864, 0.5393, 0.7019], ["Y", 0.997, 0.1628, 0.6434], ["O", 0.5301, 0.2545, 0.9039], ["O", 0.6344, 0.9453, 0.8032], ["N", 0.9123, 0.6023, 0.8872], ["Y", 0.5061, 0.8194, 0.6472], ["Y", 0.6532, 0.4762, 0.8715], ["Ga", 0.2572, 0.4484, 0.6858], ["N", 0.2213, 0.8938, 0.8995], ["O", 0.6519, 0.8242, 0.6105], ["O", 0.8483, 0.8592, 0.786], ["O", 0.6016, 0.0826, 0.7468], ["Y", 0.4345, 0.6029, 0.746], ["N", 0.0691, 0.3724, 0.6717], ["Y", 0.7749, 0.3201, 0.7644], ["Y", 0.2282, 0.6027, 0.8181], ["O", 0.5043, 0.5026, 0.6118], ["O", 0.7231, 0.3533, 0.8461], ["Y", 0.1106, 0.2699, 0.7555], ["O", 0.9928, 0.9987, 0.6117], ["N", 0.8502, 0.3254, 0.9119], ["O", 0.2104, 0.8784, 0.6631], ["O", 0.1887, 0.3263, 0.6141], ["Y", 0.4252, 0.3294, 0.9353], ["Y", 0.1463, 0.9046, 0.7072], ["O", 0.5104, 0.5242, 0.9035], ["Y", 0.9457, 0.8263, 0.8713], ["N", 0.0046, 0.5182, 0.9614], ["N", 0.3865, 0.1393, 0.7155], ["N", 0.829, 0.3286, 0.7203], ["Y", 0.7477, 0.9992, 0.7629], ["Y", 0.4352, 0.3479, 0.8041], ["Y", 0.5026, 0.6708, 0.9368], ["O", 0.3302, 0.6766, 0.6148], ["O", 0.4849, 0.0026, 0.9656], ["O", 0.4932, 0.0214, 0.6625], ["O", 0.0171, 0.0003, 0.6719], ["Y", 0.8024, 0.9719, 0.9366], ["Y", 0.6385, 0.753, 0.8175], ["Y", 0.0123, 0.845, 0.6403], ["O", 0.4982, 0.9919, 0.6114], ["O", 0.9334, 0.1098, 0.7285], ["O", 0.8996, 0.7751, 0.7152], ["Y", 0.3026, 0.4339, 0.8782], ["N", 0.5552, 0.9021, 0.9151], ["N", 0.8233, 0.6575, 0.6132], ["O", 0.4254, 0.3501, 0.8498], ["O", 0.656, 0.3383, 0.9625], ["O", 0.4521, 0.0227, 0.8522], ["N", 0.3945, 0.3924, 0.67], ["O", 0.4309, 0.6862, 0.8411], ["O", 0.9535, 0.628, 0.66], ["Y", 0.6837, 0.1762, 0.6377], ["O", 0.6803, 0.3415, 0.6101], ["O", 0.5056, 0.5057, 0.966], ["N", 0.8284, 0.163, 0.9611], ["O", 0.195, 0.3377, 0.9656], ["O", 0.1212, 0.7219, 0.8079], ["Ga", 0.3423, 0.0019, 0.6358], ["O", 0.9905, 0.0038, 0.9659], ["Y", 0.4272, 0.8346, 0.8761], ["Y", 0.1329, 0.008, 0.9338], ["Ga", 0.4066, 0.3211, 0.7104], ["Y", 0.3173, 0.8271, 0.9404], ["O", 0.8437, 0.1644, 0.6113], ["Y", 0.9116, 0.3772, 0.8684], ["Y", 0.6397, 0.1511, 0.9313], ["O", 0.3471, 0.6518, 0.6749], ["O", 0.7351, 0.692, 0.8509], ["O", 0.1778, 0.8419, 0.6114], ["O", 0.988, 0.4991, 0.6133], ["O", 0.9113, 0.2301, 0.7835], ["N", 0.6001, 0.502, 0.7184], ["Ga", 0.8216, 0.4976, 0.6327], ["Y", 0.1086, 0.6663, 0.758], ["N", 0.2116, 0.1917, 0.7885], ["Y", 0.0794, 0.916, 0.7971], ["Y", 0.341, 0.1261, 0.875], ["N", 0.7805, 0.092, 0.6735], ["O", 0.9305, 0.9139, 0.9092]]}, "definitions": "The barrier for holes is the channel's valence edge less the insulator's, and that for electrons is the insulator's conduction edge less the channel's. By our own rule, the glass's valence edge passes over one filled level for every 20 anions, which in oxides usually puts it 0.2 to 0.7 eV under the highest, and with nitrogen can put it further. Its conduction edge passes over up to as many empty levels that are spread over fewer than ten atoms.", "run_times": ["r²SCAN and HSE06 on the channel's crystal (8 atoms): 8 s on 16 vCPUs (Intel Xeon).", "melt, quench and vibrations of the glass with PET-MAD, 6 runs (106 atoms): 1,852 to 4,318 s each on 4 vCPUs (AMD EPYC).", "r²SCAN relaxation of the glass in the DFT code, 6 runs (106 atoms): 170 to 486 s each on 16 vCPUs (Intel Xeon).", "levels of the glass in the DFT code, once with HSE06 and twice with dielectric-dependent PBE0, 6 runs (106 atoms): 339 to 698 s each on 16 vCPUs (Intel Xeon).", "melt and quench of the insulator on the channel with PET-MAD, 10 runs (282 atoms): 1,241 to 2,093 s each on 16 vCPUs (AMD EPYC).", "r²SCAN relaxation of the stack in the DFT code, 10 runs (378 atoms): 230 to 674 s each on 16 vCPUs (Intel Xeon)."]}